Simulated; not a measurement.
{"formula": "Rb2NaCuCl6", "space_group": "Fm-3m", "property": "magnetic ordering temperature, exchange couplings and magnons", "method": {"name": "r²SCAN+rVV10 fit to collinear orders' energies, with a classical Monte Carlo", "program": "The DFT code and UppASD 6.0.2", "known_error": "Our tests had too few crystals with such spins to give its error."}, "notes": ["The couplings are from the energies of collinear orders, with the relaxed crystal held. 8 runs were made, in cells of up to 40 atoms. The k-meshes have 16 to 36 points.", "This fit gave KCuF₃ five times its measured temperature, so with spins on Cu its temperatures may be far too high.", "The Curie–Weiss temperature is much rougher than an ordering temperature, and can have the wrong sign where couplings compete.", "A coupling's neighbours are the number of such pairs that an atom of its first site has, on average.", "With the same couplings, quantum spins S would have mean-field and Curie–Weiss temperatures (S + 1)/S times as large as these classical ones.", "The remaining notes are on the crystal's structure and ground state.", "Without a U, the gap in r²SCAN+rVV10 of a compound with moments on an open d shell can be several times too narrow.", "r²SCAN+rVV10 can choose the wrong magnetic order, or give one to a crystal that really has none."], "caution": "Some of these results are doubtful; see the notes after them.", "structure": {"cell": {"a": 10.02}, "sites": [["Rb", "8c", 0.25, 0.25, 0.25], ["Na", "4a", 0, 0, 0], ["Cu", "4b", 0.5, 0.5, 0.5], ["Cl", "24e", 0.2666, 0, 0]], "relaxed_in": "r²SCAN+rVV10", "starting_structure": "a calculated one from the Alexandria database"}, "values": {"neel_temperature_K": null, "mean_field_temperature_K": 51, "curie_weiss_temperature_K": -154, "model_keeps_the_order": true, "magnon_bandwidth_meV": 27, "fastest_magnon_speed_km_per_s": 20, "mean_spins_with_what_they_induce_μB": {"Cu": 2.0}, "chief_couplings": [{"pair": "Cu–Cu", "distance_Å": 7.09, "neighbours": 12, "spins": "67% opposed", "J_meV": -3.32}]}, "ground_state": {"method": "r²SCAN+rVV10", "program": "dft", "energy_above_hull_meV_per_atom": 24, "magnetic_order": "antiferromagnetic"}, "notes_on_the_results": {"notes": ["They are fitted to E = −Σ J e·e over pairs of unit vectors, so a positive J favours parallel spins. There is 1 coupling, out to 7.1 Å, which takes in those of longer bonds. The fit misses the energies by 0.85 meV per spin, where those energies span 26 meV per spin. So large a misfit could hide weak couplings that matter, so the results are rough.", "All of one atom's couplings add up to: Cu +13.3 meV. In such a sum each counts as positive where it favours this order. In the model, parallel spins lie 27 meV per spin above this order, with the structure held.", "In the model this order is stable against every small turn, so no spiral, canting or other order lies lower.", "In a classical Monte Carlo (UppASD) it orders at 17 K, against 51 K in mean field. In two directions or three the order has next to no stiffness against a slow twist, since its couplings are weak there, or cancel. The Monte Carlo's figure then rests on what little holds the order together, and on the shape of the sample that was simulated, so it isn't given as a value. Whether and where the real crystal orders would also depend on quantum fluctuations and on the anisotropy, which is left out.", "The magnons are from linear spin-wave theory without anisotropy. The long waves' speed in the slowest direction couldn't be settled."]}, "run_times": {"this_property": ["r²SCAN+rVV10 single point, 4 runs (20 atoms, spin-polarised): from 38 s (32 k-points) to 51 s (36 k-points) on 4 vCPUs (Intel Xeon), summing to 2.9 min.", "r²SCAN+rVV10 single point, 4 runs (40 atoms, 16 k-points, spin-polarised): 7 to 10 s each on 16 vCPUs (AMD EPYC), summing to 34 s.", "UppASD, classical Heisenberg Monte Carlo temperature scan with the model's ground state and spin waves (2 spins and 12 couplings per cell, supercells of some thousands of spins): 17 s on 16 vCPUs (Intel Xeon).", "Together these used 25 vCPU-minutes."]}}